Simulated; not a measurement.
{"formula": "BaGdAgFeO5", "space_group": "P4mm", "property": "magnetic ground state among collinear orders", "method": {"name": "r²SCAN+U (U = 2.5 eV on Fe)", "program": "dft", "known_error": "On oxides and halides with a U in our tests, it told rightly whether a magnet has a net moment or is an antiferromagnet in 158 of 184, missed measured ordered moments by 0.3 μB on average, and gave an order to 10 of 11 that really have none. Its competing phases and elements may have used any of our builds. Put on one zero, their energies agreed within 0.13 meV per atom in nine of ten, but about one magnetic run in fifty ended in another state."}, "notes": ["The moments are spins alone, and a site's is that within a sphere whose radius is about 0.4 of its atom's shortest bond.", "A label such as O1 counts that element's sites, in the structure's order."], "caution": "Some of these results are doubtful; see the notes after them.", "values": {"magnetic_order": "antiferromagnetic", "kind_of_order_is_decided_in_this_method": false, "net_moment_μB_per_formula_unit": 0.0, "site_moments_μB": {"Gd": [6.9, -6.9], "Fe": [3.69, -3.69], "O1": [0.25, -0.25]}, "list_of_orders": [{"order": "the ground state's order (spins opposed in all of the Fe–Fe pairs at 4.03 Å, all of the Gd–Gd pairs at 4.03 Å, half of the Fe–Gd pairs at 3.38 Å and half at 6.63 Å)", "energy_meV_per_magnetic_atom": -68}, {"order": "spins opposed in all of the Fe–Fe pairs at 4.03 Å, none of the Gd–Gd pairs at 4.03 Å, half of the Fe–Gd pairs at 3.38 Å and half at 6.63 Å", "energy_meV_per_magnetic_atom": -67}, {"order": "spins opposed in half of the Fe–Fe pairs at 4.03 Å, half of the Gd–Gd pairs at 4.03 Å, half of the Fe–Gd pairs at 3.38 Å and half at 6.63 Å", "energy_meV_per_magnetic_atom": -38}, {"order": "Fe opposed to Gd (spins opposed in none of the Fe–Fe pairs at 4.03 Å, none of the Gd–Gd pairs at 4.03 Å, all of the Fe–Gd pairs at 3.38 Å and all at 6.63 Å)", "energy_meV_per_magnetic_atom": -4.6}, {"order": "parallel spins", "energy_meV_per_magnetic_atom": 0}]}, "structure": {"cell": {"a": 4.026, "c": 7.778}, "sites": [["Ag", "1a", 0, 0, 0], ["Ba", "1b", 0.5, 0.5, 0.2733], ["Gd", "1b", 0.5, 0.5, 0.7918], ["Fe", "1a", 0, 0, 0.5592], ["O", "1a", 0, 0, 0.3243], ["O", "2c", 0.5, 0, 0.6162], ["O", "2c", 0.5, 0, 0.9831]], "relaxed_in": "r²SCAN+U (U = 2.5 eV on Fe)", "starting_structure": "a calculated one from the Open Quantum Materials Database"}, "ground_state": {"method": "r²SCAN+U", "program": "dft", "energy_above_hull_meV_per_atom": 80}, "notes_on_the_results": {"notes": ["By their coarse meshes of k-points, the list's energies can be several meV off.", "The magnetic order is undecided, since the lowest states are too close to rank with confidence. One of them has a net moment of 7.0 μB per formula unit, and the values are for another. Fe spins are opposed in all of the Fe–Fe pairs at 4.03 Å and in none at 5.69 Å. Gd spins are opposed in all of the Gd–Gd pairs at 4.03 Å and in none at 5.69 Å. The pairs of Fe spins that O bridges at over 140° are Fe–O–Fe at 4.03 Å (155°), all opposed.", "This is the lowest state found from 11 collinear starts. The list's distances and energies, per Gd or Fe atom, are from rougher runs with fewer k-points, on the structure relaxed from parallel spins. With the two compared states relaxed and with the full k-points, this state lies 71 meV per Gd or Fe atom below parallel spins. The list leaves out further states, from −5.5 up.", "The electrons with a U may settle in several states, and this is the lowest that a search found in this cell.", "The crystal comes out as a metal with its U, which suits insulators: a U favours moments, and an order of charges or orbitals that would open a gap can be missed."]}}